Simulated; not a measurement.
{"formula": "AgBiZnO4", "space_group": "Imma", "property": "lattice thermal conductivity", "of": {"temperature_K": 300}, "method": {"name": "the phonons' Boltzmann equation with three-phonon, four-phonon and isotope scattering but none by electrons, and wave-like tunnelling between branches, on forces from r²SCAN", "program": "The DFT code, phono3py 4.13 and FourPhonon 1.3, with our own scripts for the force constants", "known_error": "In our tests near 300 K, some in PBEsol, crystals that were too anharmonic for this method or had imaginary modes came out at 0.3 to 4 times the measured value."}, "notes": ["The crystal is taken as perfectly ordered, and any mixing of its elements on one kind of site, as in a solid solution, would usually lower the conductivity, and greatly if their masses differ widely.", "In r²SCAN the crystal has no gap, or one of under 0.1 eV. Heat that electrons carry, which is most of a good metal's, is left out, and so is their scattering of phonons. In our test, InAs, InSb and black phosphorus, whose calculated gaps are under 0.1 eV, came within 13% of their measured conductivities. Cu, TiC and θ-TaN came within 15% of the lattice's part in published calculations that have that scattering, but W was 4 times as high. Al was about 2 to 3.5 times as high as published even without it. TiN, HfN, TaC and NbC, which were checked for their high values, were 4 to 9 times as high as published lattice parts.", "The supercells' electrons are smeared by 0.2 eV, which weakens any anomaly that comes from the Fermi surface.", "Wavevectors q are in the reciprocal axes of the conventional cell.", "The vibrations are calculated without spin–orbit coupling, which can shift them with such heavy atoms.", "The remaining notes are on the crystal's structure and ground state.", "r²SCAN puts Cu's and Ag's filled d levels too high, so such a compound's gap is typically 0.8 to 1.5 eV too narrow, and can close."], "caution": "Some of these results are doubtful; see the notes after them.", "values": {"conductivity_W_per_m_K": null}, "structure": {"cell": {"a": 6.229, "b": 6.68, "c": 9.258}, "sites": [["Ag", "4e", 0, 0.25, 0.657], ["Bi", "4a", 0, 0, 0], ["Zn", "4c", 0.25, 0.25, 0.25], ["O", "8h", 0, 0.0414, 0.2242], ["O", "8i", 0.2252, 0.25, 0.0069]], "relaxed_in": "r²SCAN", "starting_structure": "a calculated one from the Alexandria database"}, "ground_state": {"method": "r²SCAN", "program": "dft", "energy_above_hull_meV_per_atom": 80, "magnetic_order": "none"}, "notes_on_the_results": {"notes": ["The conductivity isn't settled, since at 300 K the calculated widths of its phonons are on average 8.1% of their frequencies, and we trust this perturbation theory only up to 8%. The fitted force constants give no imaginary phonon.", "The solution itself came to 1.47 W/(m K), as a mean over directions. That and the figures below may be far off, and count as no values. In our tests, crystals that were too anharmonic mostly came out at 0.4 to 0.9 times their measured conductivities, but CuI at 4 times. The force constants were fitted to the forces in 100 randomly displaced supercells, without the long-range forces of Born charges, which need a gap.", "By direction, the solution came to 1.21 W/(m K) along a, 2.18 along b and 1.01 along c.", "The heat capacity is 2.55 MJ/(m³ K). In displacements as large as classical thermal motion's, the cubic forces are 19% of the harmonic ones. The strongest bonds set that figure, which says little of a loosely held atom. Over all the modes, most of which carry little heat, the phonons' widths are on average 8.1% of their frequencies. Four-phonon collisions make 19% of the scattering of those that carry the heat.", "Half of the heat is carried by phonons below 43 cm⁻¹, and nine tenths below 194, in a spectrum that reaches 526. Half is carried by free paths of over 7.1 nm, in modes that hold 1.3% of the heat capacity. Half is carried by phonons that are faster than 1.9 km/s, and half by those that live longer than 4.2 ps. These medians follow whichever modes still carry the heat, so more scattering can raise them. Those figures are of the mean over directions. In the worst one, half of the heat is carried by modes that hold 0.58% of the heat capacity, and the carriers' velocities have a median component that way of 1.3 km/s, and their lifetimes a median of 3.8 ps. In the best, those are 0.53%, 2.1 km/s and 4.4 ps.", "By frequency, in steps of 50 cm⁻¹ from zero, the shares of the heat are 62, 16, 8, 5, 2, 1 and 2%, with 5% above 350. By branch, counted from the lowest at each wavevector, the first 6 carry 15, 29, 23, 2, 1 and 3%, and the other 36 together 26%.", "These are the 8 modes with the largest shares of the heat on this mesh of 630 wavevectors, each with its number of equivalent wavevectors, its frequency, speed and lifetime, and their joint share: branch 3 at q = (1/9, 1/7, 0), ×4, 43 cm⁻¹, 4.9 km/s, 15 ps, 6.6%; branch 3 at q = (0, 1/7, 0), ×2, 39 cm⁻¹, 5.3 km/s, 15 ps, 4.9%; branch 3 at q = (1/9, 0, 0), ×2, 23 cm⁻¹, 3.5 km/s, 23 ps, 2.6%; branch 2 at q = (0, 1/7, 0), ×2, 17 cm⁻¹, 2.4 km/s, 35 ps, 2.5%; branch 2 at q = (0, 0, 1/5), ×2, 17 cm⁻¹, 2.2 km/s, 39 ps, 2.2%; branch 2 at q = (1/9, 1/7, 0), ×4, 20 cm⁻¹, 2.1 km/s, 23 ps, 1.9%; branch 2 at q = (1/9, 0, 1/5), ×4, 18 cm⁻¹, 1.9 km/s, 26 ps, 1.8%; branch 2 at q = (1/9, 0, 0), ×2, 9 cm⁻¹, 1.5 km/s, 91 ps, 1.8%. The modes nearest Γ also stand for the longer waves that the mesh misses, so their shares, and those of the lowest frequencies, depend on the mesh. The four-phonon rates are sampled at random, so the lifetime and share of a mode that is scattered mostly that way can be far off.", "It would be 22% higher without four-phonon scattering, the same with one isotope of each element, and the same by relaxation times, which treat every collision as resisting the flow. Tunnelling between modes gives 22% of it, or 0.32 W/(m K), which is left out of the shares of the heat above. Our own correction for the longest sound waves, which phono3py's mesh samples poorly, gives 10% of the conductivity. In grains of 100 nm, whose walls scatter every phonon, it is 1.27 W/(m K), or 86% as much. That includes 0.32 W/(m K) of tunnelling, which was calculated again with the walls' scattering added to the modes' widths. Of the heat in those grains, tunnelling aside, half is carried below 48 cm⁻¹ and nine tenths below 233, and the lowest three branches carry 62%. With tunnelling, the conductivity within such a grain is 1.07 W/(m K) along a, 1.84 along b and 0.90 along c. Tunnelling isn't calculated again for the mean values without four-phonon scattering and with one isotope of each element, but is held at 0.32 W/(m K).", "By the fitted force constants, the lowest optical mode at Γ is 56 cm⁻¹, with 86% of its kinetic energy on Zn; and the lowest mode of the waves that double the cell, at q = (1/2, 0, 1/2), is 20 cm⁻¹, with 48% of its kinetic energy on Bi, 33% on Ag and 11% on O. Under 40 cm⁻¹ the fit can be off by tens of cm⁻¹, and can hide a weak instability. A mode can be low because its atoms are heavy, so these shares needn't show which atom is held most loosely.", "At 300 K its phonons are strongly damped. Heat then also shifts their frequencies, which is left out, and can change the value by a third or more.", "A separate calculation of its harmonic spectrum, by frozen waves, found no imaginary mode at its own wavevectors.", "The remaining notes are on the crystal's structure and ground state.", "Spin–orbit coupling takes the ground state's density of states at the Fermi level from 0.08 to 0.00 per eV per atom."]}, "run_times": {"this_property": ["Drawing of randomly displaced supercells: 2 s on 4 vCPUs (AMD EPYC).", "r²SCAN single point, 104 runs: from 21 s (42 atoms, 36 k-points) to 92 s (70 atoms, 3×3×3 k-mesh) on 16 vCPUs (Intel Xeon), summing to 81 min.", "phono3py and FourPhonon, phonon Boltzmann transport with three-phonon scattering and randomly sampled four-phonon processes, after a fit of force constants to given forces (14 atoms, 630 three-phonon q-points): 4.4 min on 16 vCPUs (Intel Xeon).", "Together these used 23 vCPU-hours."]}}